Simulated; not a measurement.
{"formula": "ErCdGa", "space_group": "P-62m", "property": "orbital make-up of the electronic states", "method": {"name": "r²SCAN, with Löwdin's projections of the states", "program": "our DFT code", "known_error": "In our tests on 61 crystals, our DFT code and VASP agreed within 0.05 eV on a centre and 1 point on a share nine times in ten, but another choice of orbitals often changes a share by 10 to 60% of itself, and typically moves a centre by 0.1 eV, or by 0.3 for an early metal's d and 0.7 for a metal's p."}, "notes": ["Our DFT code projects the states on free atoms' orbitals, made orthogonal by Löwdin's method, and our own script averages over energy, so counts and shares are approximate.", "A shell's centre is the mean energy of the middle 80% of its filled states, over all its element's atoms, and its marks are the means around their 10% and 90% points. Its count includes its share of the bonds, so a formally empty shell has one too.", "In our tests against measurement (in arXiv:1505.05245 and arXiv:2007.11150), r²SCAN put the d states of Zn and Cd 1.6 to 3.2 eV too high.", "Energies are from the Fermi level, and states are counted down to −17 eV. A shell may have gaps between its marks, so its centre is a mean and needn't be a level. Weight in a distant band can pull a mark far out, and the centre too.", "Densities of states are of both spins, and are converged to about 5%, except beside narrow peaks and in dips. Those at the Fermi level are averaged over about 0.1 eV, so beside a steep edge they take in its tail.", "The rest of the states lies in shells that aren't named, such as most elements' outer s, or in no orbital, as between the atoms. Most metals' empty p shells aren't projected on, so their neighbours' counts and shares take in part of that weight.", "The d shell of Er is wide enough to take in part of the neighbours' states, so its weight in the filled states and at the Fermi level can be too high.", "The remaining notes are on the crystal's structure and ground state.", "Er is calculated as trivalent, with its 4f electrons held in the core, so their moment and levels are left out. Its PAW file is pslibrary's, regenerated with an added f projector that was set by agreement with VASP."], "structure": {"cell": {"a": 7.146, "c": 4.347}, "sites": [["Er", "3f", 0.4252, 0, 0], ["Cd", "3g", 0.7508, 0, 0.5], ["Ga", "1a", 0, 0, 0], ["Ga", "2d", "1/3", "2/3", 0.5]], "relaxed_in": "r²SCAN", "starting_structure": "a calculated one from the Materials Project"}, "values": {"filled_shells": {"Er 5d": {"electrons_per_atom": 2.2, "centre_eV": -2.37, "lower_mark_eV": -6.7, "upper_mark_eV": -0.7}, "Cd 4d": {"electrons_per_atom": 9.9, "centre_eV": -9.51, "lower_mark_eV": -9.9, "upper_mark_eV": -9.2}, "Ga 4s": {"electrons_per_atom": 1.3, "centre_eV": -6.77, "lower_mark_eV": -9.6, "upper_mark_eV": -3.2}, "Ga 4p": {"electrons_per_atom": 3.0, "centre_eV": -2.43, "lower_mark_eV": -6.0, "upper_mark_eV": -0.9}}, "states_at_the_fermi_level_per_eV_per_atom": 0.12, "mean_states_per_eV_per_atom_in_ranges_from_the_fermi_level": {"−1.5 to 0 eV": 0.45, "−0.3 to 0 eV": 0.097, "0 to 0.3 eV": 0.21, "0 to 1.5 eV": 0.51}, "shares_at_the_fermi_level_percent": {"Er 5d": 68, "Ga 4p": 21, "Cd 4d": 1, "Ga 4s": 1, "the rest": 10}, "states_at_the_fermi_level_per_eV_per_atom_of_its_element": {"Er 5d": 0.24, "Cd 4d": 0.004, "Ga 4s": 0.002, "Ga 4p": 0.073}}, "ground_state": {"method": "r²SCAN", "program": "our DFT code", "energy_above_hull_meV_per_atom": 0, "magnetic_order_without_4f_moments": "none"}, "notes_on_the_results": {"notes": ["Within 1.5 eV of the Fermi level the density of states, per eV and atom and averaged over about 0.1 eV, is highest (0.82) at −1.10 eV. It stays above half of that from −2.18 to −0.63 eV. Within 1.5 eV of the Fermi level it is lowest (0.090) at −0.15 eV.", "The remaining notes are on the crystal's structure and ground state.", "An estimate puts this formula's other structure higher. It rests on a stored DFT result in VASP's r²SCAN, shifted by a fit to the scale of our DFT code's r²SCAN. Only the shift depends on a structure that a learned potential relaxed."]}, "run_times": {"this_property": ["Our DFT code, r²SCAN single point with density of states (9 atoms, 288 k-points, 1,815-point k-mesh for the density of states): 32 s on 16 vCPUs (AMD EPYC)."]}}